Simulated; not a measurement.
{"formula": "Mn4In4Se5S5", "space_group": "Cm", "property": "magnetic ordering temperature, exchange couplings and magnons", "method": {"name": "r²SCAN linear response, with a classical Monte Carlo", "program": "The DFT code and UppASD 6.0.2"}, "notes": ["These values belong to the calculated collinear order, which may well not be the real one, and another order would have others.", "The spins are turned slightly, with all the electrons free to relax, and the energy is mapped on E = −Σ J e·e over pairs of unit vectors, so a positive J favours parallel spins.", "The Curie–Weiss temperature is much rougher than an ordering temperature, and can have the wrong sign where couplings compete.", "A coupling's neighbours are the number of such pairs that an atom of its first site has, on average.", "With the same couplings, quantum spins S would have mean-field and Curie–Weiss temperatures (S + 1)/S times as large as these classical ones.", "An element's sites are numbered as they come in the structure.", "The remaining notes are on the crystal's structure and ground state.", "Without a U, the gap in r²SCAN+rVV10 of a compound with moments on an open d shell can be several times too narrow.", "r²SCAN+rVV10 can choose the wrong magnetic order, or give one to a crystal that really has none."], "caution": "Some of these results are doubtful; see the notes after them.", "values": {"curie_temperature_K": 66, "mean_field_temperature_K": 125, "curie_weiss_temperature_K": -205, "model_keeps_the_order": true, "magnon_bandwidth_meV": 13, "mean_spins_with_what_they_induce_μB": {"Mn1": 4.93, "Mn2": 4.93, "Mn3": 4.93, "Mn4": 4.93}, "chief_couplings": [{"pair": "Mn3–Mn4", "distance_Å": 3.61, "neighbours": 1, "spins": "opposed", "J_meV": -4.5}, {"pair": "Mn3–Mn4", "distance_Å": 5.32, "neighbours": 2, "spins": "opposed", "J_meV": -9.8}, {"pair": "Mn3–Mn4", "distance_Å": 5.38, "neighbours": 1, "spins": "opposed", "J_meV": -9.4}, {"pair": "Mn2–Mn3", "distance_Å": 3.64, "neighbours": 2, "spins": "opposed", "J_meV": -3.5}, {"pair": "Mn1–Mn4", "distance_Å": 3.65, "neighbours": 2, "spins": "opposed", "J_meV": -3.6}, {"pair": "Mn1–Mn2", "distance_Å": 3.66, "neighbours": 1, "spins": "opposed", "J_meV": -2.9}, {"pair": "Mn1–Mn2", "distance_Å": 5.32, "neighbours": 1, "spins": "opposed", "J_meV": -9.8}, {"pair": "Mn1–Mn2", "distance_Å": 5.36, "neighbours": 2, "spins": "opposed", "J_meV": -9.5}, {"pair": "Mn2–Mn4", "distance_Å": 3.82, "neighbours": 2, "spins": "parallel", "J_meV": -1.1}, {"pair": "Mn1–Mn3", "distance_Å": 3.88, "neighbours": 2, "spins": "parallel", "J_meV": -0.7}, {"pair": "Mn4–Mn4", "distance_Å": 7.83, "neighbours": 6, "spins": "parallel", "J_meV": -1.0}]}, "structure": {"cell": {"a": 32.745, "b": 3.914, "c": 6.778, "beta": 101.95}, "sites": [["Mn", "2a", 0, 0, 0], ["Mn", "2a", 0.0892, 0, 0.7508], ["Mn", "2a", 0.4994, 0, 0.5045], ["Mn", "2a", 0.5883, 0, 0.2667], ["In", "2a", 0.2081, 0, 0.2109], ["In", "2a", 0.387, 0, 0.0559], ["In", "2a", 0.7037, 0, 0.704], ["In", "2a", 0.8859, 0, 0.5551], ["Se", "2a", 0.1304, 0, 0.1333], ["Se", "2a", 0.2455, 0, 0.9079], ["Se", "2a", 0.3457, 0, 0.3467], ["Se", "2a", 0.7476, 0, 0.4221], ["Se", "2a", 0.8461, 0, 0.85], ["S", "2a", 0.0444, 0, 0.381], ["S", "2a", 0.4614, 0, 0.1307], ["S", "2a", 0.5445, 0, 0.8784], ["S", "2a", 0.6291, 0, 0.6322], ["S", "2a", 0.9605, 0, 0.6296]], "relaxed_in": "r²SCAN+rVV10", "starting_structure": "a calculated one from the Materials Project"}, "ground_state": {"method": "r²SCAN+rVV10", "program": "dft", "energy_above_hull_meV_per_atom": 46, "magnetic_order": "ferrimagnetic", "kind_of_order_is_decided_in_this_method": null}, "notes_on_the_results": {"notes": ["In this calculation it is an insulator. The moments on Se1 (0.16 μB), S2 (0.16 μB), S4 (0.17 μB) and S5 (0.17 μB) count as induced, and not as spins. Induced moments are by Hirshfeld's partitioning.", "All of one atom's couplings add up to: Mn1 +33.7, Mn2 +29.4, Mn3 +34.2, Mn4 +31.2 meV. In such a sum each counts as positive where it favours this order. The model fades them out between 7 and 14 Å, and each sum is of the faded ones, though the chief couplings are given whole. In the model, parallel spins lie 43 meV per spin above this order, with the structure held.", "In the model this order is stable against every small turn, so no spiral, canting or other order lies lower.", "In one direction its order has next to no stiffness, since its layers or chains are hardly coupled or since couplings cancel, and a lone layer or chain of such spins never quite orders. So the Monte Carlo's figure is only an estimate: the temperature at which the order spreads across the finite sample that was simulated, or across one of its layers. Whether and where the real crystal orders would depend on its anisotropy and on quantum fluctuations, which are left out.", "The magnons are from linear spin-wave theory without anisotropy, and long waves travel at 5.4 km/s in the fastest direction and 0.16 in the slowest.", "The response is on a k-mesh of 75 points, with a smearing of 0.05 eV.", "For Cr, Mn, Fe and Ni, r²SCAN's couplings are usually too strong (judging by Alaei et al., arXiv:2504.15764). Classical spins order too low, which partly hides that in the temperature.", "The remaining notes are on the crystal's structure and ground state.", "Whether the kind of order is decided isn't given, since it didn't pass our checks.", "Its opposed Mn moments are equal, as in an antiferromagnet, and it counts as ferrimagnetic only because no symmetry relates their sites."]}, "run_times": {"this_property": ["r²SCAN single point (18 atoms, 49 k-points, spin-polarised, light settings): 13 s on 16 vCPUs (AMD EPYC).", "r²SCAN single point with exchange couplings (18 atoms, 75 k-points, spin-polarised): 14 min on 16 vCPUs (Intel Xeon).", "UppASD, classical Heisenberg Monte Carlo temperature scan with the model's ground state and spin waves (4 spins and 182 couplings per cell, supercells of some thousands of spins): 2.3 min on 2 vCPUs (AMD EPYC).", "Together these used 3.9 vCPU-hours."]}}